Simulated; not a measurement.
{"formula": "C22H18Cl2N2Pd", "space_group": "P-1", "property": "orbital make-up of the electronic states", "method": {"name": "r²SCAN+rVV10, with Löwdin's projections of the states", "program": "our DFT code", "known_error": "In our tests on 61 crystals, our DFT code and VASP agreed within 0.05 eV on a centre and 1 point on a share nine times in ten, but another choice of orbitals often changes a share by 10 to 60% of itself, and typically moves a centre by 0.1 eV, or by 0.3 for an early metal's d and 0.7 for a metal's p."}, "notes": ["Our DFT code projects the states on free atoms' orbitals, made orthogonal by Löwdin's method, and our own script averages over energy, so counts and shares are approximate.", "A shell's centre is the mean energy of the middle 80% of its filled states, over all its element's atoms, and its marks are the means around their 10% and 90% points. Its count includes its share of the bonds, so a formally empty shell has one too.", "Energies are from the valence-band top, and states are counted down to −12 eV. A shell may have gaps between its marks, so its centre is a mean and needn't be a level. Weight in a distant band can pull a mark far out, and the centre too.", "The shares of the highest filled and the lowest empty state are means over any states that are degenerate with them. Those within 0.3 eV can differ, since a flatter band nearby can outweigh that state.", "The rest of the states lies in shells that aren't named, such as most elements' outer s, or in no orbital, as between the atoms. Most metals' empty p shells aren't projected on, so their neighbours' counts and shares take in part of that weight.", "The remaining notes are on the crystal's structure and ground state.", "In a crystal of molecules, the gap in r²SCAN+rVV10 was typically 35 to 45% narrower than by G₀W₀ in our tests."], "caution": "Some of these results are doubtful; see the notes after them.", "structure": {"cell": {"a": 6.888, "b": 7.898, "c": 9.614, "alpha": 77.65, "beta": 88.48, "gamma": 68.79}, "sites": [["N", "2i", 0.1531, 0.7226, 0.0226], ["H", "2i", 0.0651, 0.7571, 0.8127], ["H", "2i", 0.1699, 0.4808, 0.4147], ["H", "2i", 0.1706, 0.6167, 0.6218], ["H", "2i", 0.2145, 0.4136, 0.8169], ["H", "2i", 0.2608, 0.8989, 0.5972], ["H", "2i", 0.3671, 0.8974, 0.1557], ["H", "2i", 0.3714, 0.0314, 0.3644], ["H", "2i", 0.3959, 0.196, 0.0411], ["H", "2i", 0.4215, 0.3249, 0.2518], ["Pd", "1a", 0, 0, 0], ["C", "2i", 0.144, 0.6543, 0.9074], ["C", "2i", 0.2136, 0.6018, 0.4034], ["C", "2i", 0.2134, 0.6792, 0.52], ["C", "2i", 0.2273, 0.4663, 0.91], ["C", "2i", 0.2497, 0.6064, 0.1458], ["C", "2i", 0.2618, 0.6837, 0.2701], ["C", "2i", 0.2658, 0.8361, 0.5065], ["C", "2i", 0.3262, 0.3442, 0.0358], ["C", "2i", 0.32, 0.8383, 0.2573], ["C", "2i", 0.3233, 0.9129, 0.3752], ["C", "2i", 0.3382, 0.4151, 0.1536], ["Cl", "2i", 0.2343, 0.0513, 0.8333]], "relaxed_in": "r²SCAN+rVV10", "starting_structure": "a measured one from the Crystallography Open Database"}, "values": {"filled_shells": {"N 2p": {"electrons_per_atom": 3.5, "centre_eV": -5.54, "lower_mark_eV": -10.7, "upper_mark_eV": -2.1}, "H 1s": {"electrons_per_atom": 0.7, "centre_eV": -6.01, "lower_mark_eV": -10.1, "upper_mark_eV": -3.2}, "Pd 4d": {"electrons_per_atom": 8.7, "centre_eV": -1.59, "lower_mark_eV": -4.6, "upper_mark_eV": -0.1}, "C 2p": {"electrons_per_atom": 2.9, "centre_eV": -4.98, "lower_mark_eV": -9.8, "upper_mark_eV": -1.3}, "Cl 3p": {"electrons_per_atom": 5.5, "centre_eV": -1.69, "lower_mark_eV": -3.7, "upper_mark_eV": -0.2}}, "shares_within_0.3_eV_of_the_valence_band_top_percent": {"Pd 4d": 51, "Cl 3p": 28, "C 2p": 15, "N 2p": 1, "the rest": 5}, "shares_within_0.3_eV_of_the_conduction_band_bottom_percent": {"Pd 4d": 35, "Cl 3p": 21, "C 2p": 17, "N 2p": 15, "H 1s": 1, "the rest": 10}, "shares_of_the_highest_filled_state_percent": {"Pd 4d": 48, "C 2p": 27, "Cl 3p": 17, "N 2p": 2, "the rest": 6}, "shares_of_the_lowest_empty_state_percent": {"Pd 4d": 43, "Cl 3p": 24, "N 2p": 13, "C 2p": 6, "H 1s": 2, "the rest": 12}}, "ground_state": {"method": "r²SCAN+rVV10", "program": "our DFT code", "energy_above_hull_meV_per_atom": 206, "magnetic_order": "none"}, "notes_on_the_results": {"notes": ["What a shell has below the lowest energy that is counted, as in the 2s bands of N, O and F, is left out, so its count can be short. That limit may run through a band here, so the marks and centres of N 2p and H 1s may depend on it."]}, "run_times": {"this_property": ["Our DFT code, r²SCAN+rVV10 single point with density of states (45 atoms, 48 k-points, 432-point k-mesh for the density of states): 78 s on 16 vCPUs (AMD EPYC)."]}}